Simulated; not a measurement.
{"formula": "CuGaCrO4", "space_group": "P4_122", "property": "effective masses", "method": {"name": "r²SCAN+U without spin–orbit coupling or phonons, as the bare bands' conductivity masses, averaged over each edge's carriers at 300 K", "program": "The DFT code and BoltzTraP2 26.3.1"}, "notes": ["A carrier's mass is the harmonic mean over directions.", "The distance to the next band is the least at one k-point, among the states within 0.1 eV of the edge.", "The masses are averaged over magnetic domains.", "The moments are held in their order, which a real crystal may have lost at 300 K. Another order, even of nearly the same energy, can halve or double a heavy mass.", "Values are capped at 50 mₑ. A heavier mass is only rough, and the interpolation's noise can make it far too light.", "These masses can depend strongly on the U, and with the same U two codes differed by a quarter in one of our tests. Real carriers in such a crystal may hop as small polarons, which are left out.", "The remaining notes are on the crystal's structure and ground state.", "r²SCAN binds monovalent Cu in oxides too weakly against divalent Cu and the metal, by about 0.1 eV for each Cu atom in our test against measurement. So it makes Cu₂O unstable against CuO and Cu, though the real one is stable.", "r²SCAN+U can choose the wrong magnetic order, or give one to a crystal that really has none."], "caution": "Some of these results are doubtful; see the notes after them.", "structure": {"cell": {"a": 5.783, "c": 8.55}, "sites": [["Cu", "4a", 0, 0.244, 0], ["Ga", "4c", 0.2509, 0.2509, 0.375], ["Cr", "4b", 0.5, 0.2463, 0], ["O", "8d", 0.0164, 0.2557, 0.7407], ["O", "8d", 0.2549, 0.4894, 0.9883]], "relaxed_in": "r²SCAN+U (U = 1 eV on Cr)", "starting_structure": "a calculated one from the Open Quantum Materials Database"}, "values": {"electron_mass_mₑ": 6.4, "electron_masses_by_direction_mₑ": {"in the ab plane": 5.9, "along c": 8.0}, "electron_density_of_states_mass_mₑ": 4.7, "effective_density_of_conduction_states_at_300_K_per_cm3": 2.6e+20, "distance_to_the_next_conduction_band_of_its_spin_eV": 0.0, "hole_mass_mₑ": 11, "hole_masses_by_direction_mₑ": {"in the ab plane": "over 50", "along c": 4.3}, "hole_density_of_states_mass_mₑ": 17, "effective_density_of_valence_states_at_300_K_per_cm3": 1.8e+21, "distance_to_the_next_valence_band_of_its_spin_eV": 0.0}, "ground_state": {"method": "r²SCAN+U", "program": "dft", "energy_above_hull_meV_per_atom": 40, "magnetic_order": "antiferromagnetic"}, "notes_on_the_results": {"notes": ["Holes: 66 mₑ in the ab plane and 4.26 along c, with a harmonic mean of 11.3. Their density-of-states mass, with all bands and valleys, is 17.2 mₑ. Two bands of one spin meet at the edge, to within 5 meV.", "The gap of these bands, 0.74 eV, is well under HSE06's, 3.28, but HSE06 can overstate the gaps of such compounds, so either may be the nearer.", "The magnetic cell is twice as large as the crystal's primitive cell. That folds the bands, so the next band can be the same one, brought from another wavevector.", "The remaining notes are on the crystal's structure and ground state.", "The crystal has moments on Cu, which has no U, and in our tests on such compounds the gap in r²SCAN+U was typically a third of HSE06's."], "on_the_method": {"known_error": "We have no test on magnets or on bands as narrow as its electrons' and holes', whose masses depend strongly on the functional and the U, and whose real carriers often hop as small polarons."}}, "run_times": {"this_property": ["r²SCAN+U single point with band energies, 7 runs (56 atoms, 96 k-points, spin-polarised): from 86 s (bands at 19 k-points) to 6.5 min (bands at 160 k-points) on 16 vCPUs (AMD EPYC), summing to 35 min.", "BoltzTraP2, band interpolation and Boltzmann transport (56 atoms, 16 bands, 164 irreducible k-points): 4 s on 4 vCPUs (Intel Xeon).", "Together these used 9.3 vCPU-hours."]}}